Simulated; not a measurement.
{"formula": "RbMn5Se8", "space_group": "C2/m", "property": "plasma frequency and Fermi velocity", "method": {"name": "r²SCAN", "program": "The DFT code and BoltzTraP2 26.3.1", "known_error": "In our tests on 28 metals, its plasma frequencies missed the measured ones by 13% in the median and were mostly too high, most of all in the magnets Fe and FeSn, at 1.7 and 2.6 times the measured."}, "notes": ["BoltzTraP2 interpolated the bands from 3930 irreducible k-points. The sums over the Fermi surface are at 300 K, without spin–orbit coupling. The plasma frequency is Drude's, unscreened. All electrons are taken to have one mean free path λ, which isn't calculated. Correlations that make electrons heavier are left out.", "These are the figures of the magnetic order that is given, and can change much with that order.", "The remaining notes are on the crystal's structure and ground state.", "Without a U, r²SCAN can turn an insulating sulfide or selenide with moments into a metal, as r²SCAN did GaV₄S₈ in our tests, though most such metals had no gap in HSE06 either.", "r²SCAN can give a metal moments that are too large, or that the real one lacks, and can choose the wrong order.", "r²SCAN's large moments on Mn made several metals' volumes over 5% too large in our tests."], "values": {"plasma_frequency_eV": 1.59, "rms_fermi_velocity_1e5_m_per_s": 2.17, "resistivity_times_mean_free_path_1e-16_ohm_m2": 48.3, "lowest_plasma_frequency_eV": 1.28, "highest_plasma_frequency_eV": 1.95, "resistivity_times_mean_free_path_along_best_axis_1e-16_ohm_m2": 37.8, "resistivity_times_mean_free_path_along_worst_axis_1e-16_ohm_m2": 62.9, "spin_polarisation_of_current_percent": 100}, "structure": {"cell": {"a": 19.073, "b": 3.757, "c": 9.151, "beta": 104.38}, "sites": [["Rb", "2a", 0, 0, 0], ["Mn", "2d", 0, 0.5, 0.5], ["Mn", "4i", 0.158, 0, 0.4772], ["Mn", "4i", 0.2051, 0, 0.8406], ["Se", "4i", 0.073, 0, 0.6571], ["Se", "4i", 0.2622, 0, 0.3433], ["Se", "4i", 0.3332, 0, 0.0085], ["Se", "4i", 0.4161, 0, 0.6738]], "relaxed_in": "r²SCAN", "starting_structure": "a calculated one, made by putting other elements into a structure from the Materials Project or the Crystallography Open Database and relaxing it with the learned potential PET-OMat"}, "ground_state": {"method": "r²SCAN", "program": "dft", "energy_above_hull_meV_per_atom": 16, "magnetic_order": "ferromagnetic"}, "notes_on_the_results": {"notes": ["The plasma frequency is 1.95 eV along b, 1.47 at 8° from [101] and 1.28 at 22° from c, with a root mean square of 1.59.", "The resistivity times λ is 37.8 × 10⁻¹⁶ Ω m² along b, 50.6 at 8° from the normal to the bc plane and 62.9 at 8° from c, with a harmonic mean of 48.3.", "The mean plasma frequency is 1.59 eV for the majority spin and 0.00 eV for the minority spin, which add in squares. In these sums the two spins have 0.47 and 0.00 states per eV and atom. With one relaxation time, the current's spin polarisation is 100%, in favour of the majority spin."]}, "run_times": {"this_property": ["r²SCAN single point with band energies, 21 runs (14 atoms, 360 k-points, spin-polarised): from 49 s (bands at 69 k-points) to 2.6 min (bands at 437 k-points) on 16 vCPUs, summing to 42 min.", "BoltzTraP2, band interpolation and Boltzmann transport, 4 runs (14 atoms, 9 bands): from 4 s (69 irreducible k-points) to 15 s (1,352 irreducible k-points) on 4 vCPUs (AMD EPYC), summing to 28 s.", "BoltzTraP2, band interpolation and Boltzmann transport (14 atoms, 9 bands, 3,930 irreducible k-points): 43 s on 32 vCPUs (Intel Xeon).", "Together these used 12 vCPU-hours."]}}